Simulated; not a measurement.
{"material": "amorphous Ge₃₅As₃₃Se₃₂", "nominal_atomic_percent": {"As": 33.0, "Ge": 35.0, "Se": 32.0}, "how_its_cells_were_made": "A learned potential (a NEP) cooled 6 melts of about 100 atoms (starting temperature 1200 K) at 0.7 K/ps, under 0.3 GPa, and another, PET-MAD, annealed them. VASP, in r²SCAN+rVV10 without spin, then relaxed each glass's atoms and volume at 0 K. The melts were cooled under a load, which was chosen to bring six trial glasses near their measured densities. So fast a quench leaves more disorder than a real glass has, and the composition may really crystallise or unmix.", "cell": "Number 6 of 6. One cell's values scatter about the glass's.", "atoms_in_the_cell": {"As": 34, "Ge": 36, "Se": 33}, "structure": {"method": "A learned potential's quench, last relaxed in r²SCAN+rVV10 by our DFT code.", "cubic_cell_side_angstrom": 14.04, "positions_angstrom": {"As": [[2.55, 13.6, 3.99], [3.83, 7.36, 3.68], [2.91, 10.57, 7.53], [1.07, 8.33, 13.71], [12.75, 3.34, 11.18], [10.5, 4.3, 10.74], [6.7, 9.11, 5.42], [12.5, 9.41, 6.33], [7.77, 9.26, 1.2], [2.57, 10.5, 5.11], [13.81, 6.47, 12.76], [7.45, 11.45, 5.32], [12.88, 10.34, 4.04], [5.66, 5.84, 0.81], [0.24, 4.54, 9.58], [8.13, 2.43, 2.44], [3.88, 7.5, 1.22], [1.86, 9.63, 11.73], [3.1, 1.46, 5.48], [10.13, 5.32, 4.32], [1.04, 9.08, 8.21], [7.9, 12.0, 12.75], [4.85, 2.26, 0.39], [4.94, 0.11, 6.39], [4.03, 3.08, 8.96], [12.28, 7.62, 11.22], [8.0, 0.75, 8.69], [6.56, 5.87, 3.08], [7.29, 3.48, 6.39], [4.01, 3.35, 4.19], [4.55, 13.94, 13.82], [6.2, 10.79, 9.4], [1.62, 8.44, 4.13], [13.17, 6.66, 9.05]], "Ge": [[8.66, 4.85, 2.44], [11.05, 5.53, 8.67], [3.03, 2.57, 2.08], [7.76, 3.34, 13.5], [1.81, 2.85, 7.48], [1.24, 0.94, 2.51], [7.55, 7.21, 13.96], [11.07, 12.02, 4.14], [0.64, 13.68, 0.45], [2.35, 0.17, 12.8], [5.35, 9.46, 0.96], [0.62, 12.72, 5.39], [6.14, 13.58, 11.94], [2.3, 7.93, 9.95], [13.47, 9.85, 11.28], [1.15, 7.44, 6.33], [10.46, 2.34, 9.08], [7.57, 8.1, 3.35], [6.36, 2.61, 4.23], [9.85, 7.74, 4.09], [10.12, 8.79, 6.4], [7.54, 1.36, 11.06], [13.37, 10.11, 13.76], [5.88, 1.93, 7.76], [13.46, 13.48, 11.03], [4.65, 9.61, 4.24], [1.51, 5.95, 11.13], [13.65, 1.94, 4.07], [3.18, 3.64, 13.24], [9.24, 11.13, 6.98], [6.79, 10.08, 11.71], [12.15, 4.97, 2.96], [11.64, 8.69, 2.68], [8.2, 12.2, 9.03], [11.53, 1.61, 3.0], [4.34, 5.34, 8.04]], "Se": [[13.6, 0.86, 6.14], [3.75, 5.47, 11.88], [4.69, 10.13, 12.81], [4.55, 7.47, 9.16], [12.99, 1.37, 9.6], [12.86, 7.05, 5.84], [7.74, 7.87, 11.67], [4.88, 12.66, 10.1], [9.56, 12.15, 11.03], [11.71, 3.26, 1.27], [11.25, 3.69, 7.18], [12.63, 13.89, 13.22], [1.89, 2.28, 11.84], [6.43, 0.26, 4.56], [10.93, 12.73, 6.41], [9.38, 5.65, 0.22], [12.58, 11.59, 9.85], [14.01, 4.28, 4.29], [11.17, 9.84, 0.62], [9.28, 1.56, 12.69], [2.03, 4.51, 1.08], [9.48, 7.31, 8.16], [11.75, 13.4, 2.27], [1.76, 12.69, 7.6], [6.74, 3.59, 11.23], [1.72, 12.95, 10.91], [2.35, 5.34, 6.6], [6.27, 5.61, 6.69], [0.9, 11.39, 1.04], [9.6, 1.85, 4.3], [8.84, 11.58, 3.38], [4.8, 11.19, 2.47], [13.09, 6.91, 1.99]]}}, "density": {"method": "The volume that VASP's r²SCAN+rVV10 gave after the learned potential's quench.", "known_error": "It was about 4% under the measured density in 32 chalcogenide glasses and films.", "g_per_cm3": 4.66}, "thermal_conductivity": {"method": "Calculated by the harmonic theory of Allen and Feldman, in r²SCAN+rVV10 without spin, by our plane-wave PAW DFT code. That relaxed the cell's atoms again at its volume, to 0.003 eV/Å, and found its force constants by perturbation theory, at 300 eV and Γ. They were interpolated to 4×4×4 wavevectors, with the long-ranged forces of the Born charges. A mode's diffusivity sums its couplings to the others by the heat flux, and we gave that sum's delta function a Gaussian's standard deviation of 0.46 meV, which is four spacings of the lower half of the modes. The modes have Bose–Einstein statistics, and the structure is frozen at every temperature. Anharmonicity, the long free paths of sound waves, any electrons' heat and a film's interfaces are left out.", "known_error": "It usually reads low, and it failed its check on changes. For about 35 chalcogenide glasses and films at room temperature, it gave a median of about 0.75 of the measured value, and 0.6 to 1.15 for eight in ten. Most bulk selenides read about 0.7, as did Ge₂Sb₂Te₅, the best-measured film, while one laboratory's films and two Te-rich glasses mostly read high. It followed the changes among bulk Ge–Ga–Se glasses, but among like tellurides it did worse than assuming none. Other temperatures are unchecked, and many such glasses soften or crystallise below 600 K.", "at_300_k_w_per_m_k": 0.169, "along_x_y_and_z_at_300_k_w_per_m_k": [0.158, 0.187, 0.161], "by_temperature_w_per_m_k": {"100 K": 0.149, "150 K": 0.16, "200 K": 0.165, "250 K": 0.167, "300 K": 0.169, "400 K": 0.17, "500 K": 0.171, "600 K": 0.171}}, "dielectric_response": {"method": "Perturbation theory in r²SCAN+rVV10 by our DFT code, on one shifted k-point, with the ions' part from the harmonic modes at Γ. One soft mode can dominate that part in a cell.", "known_error": "These weren't checked against measurements, and defect levels in a quenched cell's gap can inflate them. In 99 chalcogenide cells the electronic constant was a median 6% above that of a method in VASP, and the static one 9%. In this cell, the program warned that the k-points may be too few for this response.", "electronic_dielectric_constant": 11.0, "static_dielectric_constant": 15.6, "mean_born_charges_e": {"As": -0.22, "Ge": 1.72, "Se": -1.65}}, "run_times": ["r²SCAN+rVV10 relaxation, perturbation theory with a field and Allen–Feldman sums in our DFT code (103 atoms): 1,033 s on 16 vCPUs (AMD EPYC)."]}